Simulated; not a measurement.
{"formula": "CoFeSb4O12", "space_group": "Cmmm", "property": "effective masses", "method": {"name": "r²SCAN+U without spin–orbit coupling or phonons, as the bare bands' conductivity masses, averaged over each edge's carriers at 300 K", "program": "The DFT code and BoltzTraP2 26.3.1"}, "notes": ["A carrier's mass is the harmonic mean over directions.", "The distance to the next band is the least at one k-point, among the states within 0.1 eV of the edge.", "The masses are averaged over magnetic domains.", "The moments are held in their order, which a real crystal may have lost at 300 K. Another order, even of nearly the same energy, can halve or double a heavy mass.", "Values are capped at 50 mₑ. A heavier mass is only rough, and the interpolation's noise can make it far too light.", "The calculated cell is nearly 6 copies of a smaller one. That folds the bands, so the next band can be the same one, brought from another wavevector.", "These masses can depend strongly on the U, and with the same U two codes differed by a quarter in one of our tests. Real carriers in such a crystal may hop as small polarons, which are left out.", "The remaining notes are on the crystal's structure and ground state.", "In our tests on oxides, the gap in r²SCAN with a U missed measured ones by 0.5 eV on average, and was about as often too wide as too narrow.", "r²SCAN+U can choose the wrong magnetic order, or give one to a crystal that really has none."], "caution": "Some of these results are doubtful; see the notes after them.", "structure": {"cell": {"a": 6.613, "b": 6.622, "c": 9.358}, "sites": [["Co", "2a", 0, 0, 0], ["Fe", "2c", 0.5, 0, 0.5], ["Sb", "4k", 0, 0, 0.3315], ["Sb", "4l", 0, 0.5, 0.167], ["O", "4g", 0.3104, 0, 0], ["O", "4j", 0, 0.188, 0.5], ["O", "8n", 0, 0.1992, 0.1731], ["O", "8o", 0.3003, 0, 0.3251]], "relaxed_in": "r²SCAN+U (U = 2.3 eV on Co and 2.5 eV on Fe)", "starting_structure": "a guess, made by putting other elements into another crystal's structure, and relaxing or resizing it with learned potentials"}, "values": {"electron_mass_mₑ": 0.29, "electron_masses_by_direction_mₑ": {"along c": 0.26, "along a": 0.3, "along b": 0.31}, "electron_density_of_states_mass_mₑ": 0.28, "effective_density_of_conduction_states_at_300_K_per_cm3": 3.8e+18, "distance_to_the_next_conduction_band_of_its_spin_eV": 2.07, "hole_mass_mₑ": "over 50", "hole_masses_by_direction_mₑ": {"along c": 34, "along a": "over 50", "along b": "over 50"}, "hole_density_of_states_mass_mₑ": 22, "effective_density_of_valence_states_at_300_K_per_cm3": 2.5e+21, "distance_to_the_next_valence_band_of_its_spin_eV": 0.86}, "ground_state": {"method": "r²SCAN+U", "program": "dft", "energy_above_hull_meV_per_atom": 0, "magnetic_order": "antiferromagnetic"}, "notes_on_the_results": {"notes": ["Holes: 34.2 mₑ along c, 200 along a and 200 along b, with a harmonic mean of 77. Their density-of-states mass, with all bands and valleys, is 21.8 mₑ. At the edge's own wavevector, the next band of its spin lies 1.05 eV lower. Among the states within 0.1 eV of the edge, that vertical distance falls to about 0.86 eV.", "The gap of these bands, 0.12 eV, is well under HSE06's, 0.48, but HSE06 can overstate the gaps of such compounds, so either may be the nearer.", "The real crystal may be a metal, without these band edges.", "The remaining notes are on the crystal's structure and ground state.", "The ground state's band edges weren't searched for again with spin–orbit coupling, so its gap with that may be too wide."], "on_the_method": {"known_error": "We have no test on magnets or on bands as narrow as its holes', whose masses depend strongly on the functional and the U, and whose real carriers often hop as small polarons."}}, "run_times": {"this_property": ["r²SCAN+U single point with band energies, 7 runs (36 atoms, 216 k-points, spin-polarised): from 89 s (bands at 1 k-point) to 7.7 min (bands at 320 k-points) on 16 vCPUs (AMD EPYC), summing to 29 min.", "BoltzTraP2, band interpolation and Boltzmann transport (36 atoms, 4 bands, 310 irreducible k-points): 12 s on 4 vCPUs (AMD EPYC).", "Together these used 7.8 vCPU-hours."]}}